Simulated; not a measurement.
{"formula": "C5H4O2N2", "space_group": "P2_1", "property": "relaxed structure and formation energy", "method": {"name": "r²SCAN+rVV10", "program": "dft", "known_error": "On molecular and organic crystals with hydrogen in our tests, none with a Hubbard U, it put 14 formation energies 0.1 eV per atom below their measured enthalpies, and made volumes 5% too small, on average. Its competing phases and elements may have used any of our builds. Put on one zero, their energies agreed within 0.13 meV per atom in nine of ten, but about one magnetic run in fifty ended in another state."}, "notes": ["The hull is built from a list of measured and predicted phases of these elements, in the same method. Most of those were relaxed by a learned potential and then loosely by DFT, which in a few left the potential's cell as it was.", "The formation energy leaves out zero-point energy, which matters with so much hydrogen.", "The cohesive energy is relative to free atoms, and not to free molecules.", "An organic compound can lie far above the hull and still keep, since its bonds change only over high barriers.", "A label such as C1 counts that element's sites, in the structure's order.", "The formation energy is relative to graphite, H₂ molecules, O₂ molecules and N₂ molecules.", "In a crystal of molecules, the gap in r²SCAN+rVV10 was typically 35 to 45% narrower than by G₀W₀ in our tests."], "values": {"formation_energy_eV_per_atom": -0.285, "energy_above_hull_meV_per_atom": 244, "cohesive_energy_eV_per_atom": 5.14, "band_gap_eV": 3.09, "gap_is_direct": false, "least_direct_gap_eV": 3.1, "density_g_per_cm3": 1.7, "volume_Å3_per_atom": 9.33, "magnetic_order": "none", "dimensions_of_bonding": 0, "is_polar": true, "nearest_neighbours_Å": {"H–O": 1.04, "C–H": 1.08, "C–O": 1.22, "C–N": 1.33}, "neighbours": {"C1, C2 and C4": "1 H at 1.08 to 1.09 Å, 1 N at 1.33 Å and 1 C at 1.39 to 1.40 Å (N–C–C 120 to 122°)", "C3": "1 N at 1.34 Å and 2 C at 1.39 and 1.50 Å", "C5": "2 O at 1.22 and 1.32 Å (125° apart) and 1 C at 1.50 Å", "H1, H2 and H4": "1 C at 1.08 to 1.09 Å", "H3": "1 O at 1.04 Å, facing 1 N at 1.58 Å (O–H···N 177°)", "O1": "1 C at 1.22 Å", "O2": "1 H at 1.04 Å and 1 C at 1.32 Å", "N1 and N2": "2 C at 1.33 to 1.34 Å (117 to 118° apart)"}, "lowest_mixture_of_other_formulas": [{"formula": "NH4HCO3", "space_group": "Pccn", "share_of_atoms": 0.385, "formation_energy_eV_per_atom": -0.965, "structure_is_from": "the Materials Project"}, {"formula": "C", "share_of_atoms": 0.327}, {"formula": "NH4CH2O2N", "space_group": "Ibam", "share_of_atoms": 0.211, "formation_energy_eV_per_atom": -0.731, "structure_is_from": "the Materials Project"}, {"formula": "N2", "space_group": "P4_2/mnm", "share_of_atoms": 0.077, "formation_energy_eV_per_atom": -0.047, "structure_is_from": "the Materials Project"}], "energy_above_that_mixture_meV_per_atom": 244}, "measured": ["Measured at 294 K: a = 3.725 Å, b = 11.281 Å, c = 6.298 Å and β = 91.94° (Shi et al., Acta Crystallographica E, 2005; COD 2207725). The relaxed volume is 8.3% smaller. In the measured cell, the relaxed fractional coordinates put every atom but H within 0.09 Å of its measured place, and every H within 0.29 Å. A measured place of H is often rough, above all where it was found with X-rays, which hardly see H and put it too near the atom that it is bonded to.", "Measured: volume 10.17 Å³/atom (294 K, diffraction)."], "structure": {"cell": {"a": 3.537, "b": 11.146, "c": 6.169, "beta": 94.07}, "sites": [["C", "2a", 0.0761, 0, 0.0327], ["C", "2a", 0.1537, 0.1147, 0.9566], ["C", "2a", 0.2779, 0.9178, 0.7247], ["C", "2a", 0.3534, 0.0314, 0.6458], ["C", "2a", 0.3574, 0.8073, 0.5971], ["H", "2a", 0.0404, 0.4881, 0.8106], ["H", "2a", 0.0973, 0.1943, 0.0496], ["H", "2a", 0.404, 0.252, 0.6581], ["H", "2a", 0.468, 0.0458, 0.4898], ["O", "2a", 0.271, 0.7074, 0.6561], ["O", "2a", 0.4699, 0.3314, 0.5802], ["N", "2a", 0.1368, 0.9019, 0.9181], ["N", "2a", 0.2916, 0.1292, 0.7628]], "relaxed_in": "r²SCAN+rVV10", "before_relaxation": {"source": "a measured one from the Crystallography Open Database", "space_group": "P2_1", "cell": {"a": 3.725, "b": 11.281, "c": 6.298, "beta": 91.94}, "sites": [["C", "2a", 0.0647, 0, 0.0242], ["C", "2a", 0.1399, 0.1104, 0.9478], ["C", "2a", 0.2812, 0.916, 0.7253], ["C", "2a", 0.3559, 0.0267, 0.6483], ["C", "2a", 0.3672, 0.8055, 0.6041], ["H", "2a", 0.0381, 0.4936, 0.8437], ["H", "2a", 0.0887, 0.1766, 0.0294], ["H", "2a", 0.3957, 0.2669, 0.6256], ["H", "2a", 0.4584, 0.0338, 0.5163], ["O", "2a", 0.2901, 0.7078, 0.6633], ["O", "2a", 0.4637, 0.329, 0.5725], ["N", "2a", 0.1339, 0.8996, 0.9153], ["N", "2a", 0.2844, 0.1254, 0.7595]]}}, "notes_on_the_results": {"notes": ["DFT reaches this structure both by itself and after a learned potential has taken the relaxation's first steps. No distortion of lower symmetry was looked for, except any that an order of spins or orbitals brings, so the crystal may be unstable against one.", "Its volume ends 8% smaller than in the measured structure from which it began. The calculation leaves out thermal and zero-point expansion.", "The strongest bonds, judged by their lengths, form separate C₅H₄O₂N₂ groups, and the shortest contact between those is H–N at 1.58 Å. Between atoms other than H it is O–N at 2.62 Å.", "Another structure of this formula, a measured one (COD 2237770) in space group P2_1/m, made of separate C₅H₄O₂N₂ molecules whose atoms are bonded differently, lies 15 meV per atom below the crystal. That structure has a formation energy of −0.300 eV per atom and 9.4 Å³ per atom, and is listed with 26 atoms in its primitive cell. On its own mesh of k-points, that structure's gap is 3.1 eV in r²SCAN+rVV10.", "No moments survive from a start with parallel spins.", "The band gap is indirect, from Γ to a point near k = (0.08, 0, −0.25). At their nearest, the two edges' k-points lie 0.29 Å⁻¹ apart. The least direct gap lies at a point near k = (0.05, 0, −0.02). Here k is in the reciprocal axes of the conventional cell."]}, "run_times": {"relaxation_and_ground_state": ["The learned potential PET-MAD, first guess at the structure, which DFT may not use (26 atoms): 16 s on 4 vCPUs (Intel Xeon).", "r²SCAN+rVV10 single point, 2 runs (26 atoms, spin-polarised): 7 s (30 k-points) and 10 s (40 k-points) on 16 vCPUs.", "r²SCAN+rVV10 relaxation, 5 runs (26 atoms): from 9 s (48 k-points, 2 steps) to 17 s (30 k-points, 14 steps) on 16 vCPUs, summing to 62 s.", "r²SCAN+rVV10 single point with band energies, 3 runs (26 atoms, 48 k-points): from 6 s (bands at 10 k-points) to 12 s (bands at 31 k-points) on 16 vCPUs, summing to 28 s.", "Together these used 30 vCPU-minutes."]}}